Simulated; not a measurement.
{"formula": "Y3Al5O12", "space_group": "Ia-3d", "property": "core-level binding energy in X-ray photoemission", "of": {"line": "Y 3d5/2"}, "method": {"name": "HSE06 without the valence electrons' spin–orbit coupling, with a core electron taken out of one atom in a supercell of 80 atoms, and the valence electrons relaxed (ΔSCF)", "program": "dft", "known_error": "In our tests without moments, this calculation in HSE06 put 15 measured lines of elements past Ti too low by 0.4 to 2.8 eV, so only differences between one element's crystals should be set against measurements."}, "notes": ["The hole leaves the supercell charged. The DFT code adds 0.64 eV for its periodic images, with the electrons' permittivity of 3.4 that it gives in r²SCAN.", "Counted from the valence band's top, an energy tells as much of that top as of the atom's charge, and a spectrum that is counted from the Fermi level would lie higher.", "The energies are the calculation's own, with no measured line to set their scale. In the supercell, the DFT code's search for a lower state of the electrons was off. Satellites, vibrations and surfaces are left out.", "The remaining notes are on the crystal's structure and ground state.", "The gap in r²SCAN is typically 20 to 30% too narrow, by our tests."], "structure": {"cell": {"a": 12.01}, "sites": [["Y", "24c", 0.125, 0, 0.25], ["Al", "16a", 0, 0, 0], ["Al", "24d", 0.375, 0, 0.25], ["O", "96h", 0.0307, 0.0504, 0.6489]], "relaxed_in": "r²SCAN", "starting_structure": "a measured one from the Crystallography Open Database"}, "values": {"binding_energy_from_the_valence_band_top_eV": 153.08, "counted_from": "the valence band's top"}, "ground_state": {"method": "r²SCAN", "program": "dft", "energy_above_hull_meV_per_atom": 0, "magnetic_order": "none"}, "notes_on_the_results": {"notes": ["The same calculation in plain r²SCAN gives 155.15 eV. Part of that difference is the core's own, and alike in all of the element's crystals."]}, "run_times": {"this_property": ["HSE06 single point (80 atoms, 2×2×2 k-mesh): 33 s on 16 vCPUs (AMD EPYC).", "r²SCAN DFPT permittivity and Born charges with their ground state (80 atoms, 3×3×3 k-mesh, 3×3×3 k-mesh for the density and further k-points of its own for the field's response): 47 s on 16 vCPUs (AMD EPYC).", "pydefect, image-charge correction: 2 s on 4 vCPUs (AMD EPYC).", "HSE06 ΔSCF core-level binding energy from a ground state and a spin-polarised core-hole run (80 atoms, 2×2×2 k-mesh): 9.3 min on 32 vCPUs (AMD EPYC).", "r²SCAN single point (80 atoms, 2×2×2 k-mesh): 14 s on 4 vCPUs (AMD EPYC).", "r²SCAN ΔSCF core-level binding energy from a ground state and a spin-polarised core-hole run (80 atoms, 2×2×2 k-mesh): 31 s on 16 vCPUs (AMD EPYC).", "Together these used 5.5 vCPU-hours."]}}